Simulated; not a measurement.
{"formula": "Na6ZnSn2", "space_group": "C2/m", "property": "infrared spectrum", "method": {"name": "r²SCAN, from the harmonic vibrations at Γ and the Born charges", "program": "dft", "known_error": "In our tests of r²SCAN on 200 measured infrared and Raman lines of 41 crystals, half of the frequencies were within 1.6% and nine in ten within 7%, soft ones worst, but no intensity was compared with a measurement."}, "notes": ["By symmetry, the optical modes are 8Ag + 4Bg, seen in Raman spectra alone; and 4Au + 8Bu, seen in infrared spectra alone.", "The lines are at their harmonic, transverse frequencies. Stability away from Γ wasn't calculated. Intensities are areas, averaged over directions and for a mole of the formula as it's written. A relative one has the largest as 100, and is null where symmetry forbids the line. Brackets give the direction of the field that is absorbed. Only the main shares of the kinetic energy are given.", "The values leave out spin–orbit coupling."], "caution": "Some of these results are doubtful; see the notes after them.", "structure": {"cell": {"a": 10.017, "b": 5.459, "c": 9.329, "beta": 98.34}, "sites": [["Na", "4i", 0.1743, 0, 0.5916], ["Na", "4i", 0.2929, 0, 0.9305], ["Na", "4i", 0.4701, 0, 0.2729], ["Zn", "2a", 0, 0, 0], ["Sn", "4i", 0.145, 0, 0.2496]], "relaxed_in": "r²SCAN", "starting_structure": "a measured one from the Crystallography Open Database"}, "values": {"infrared_active_lines": 12, "strongest_line_cm-1": null}, "ground_state": {"method": "r²SCAN", "program": "dft", "energy_above_hull_meV_per_atom": 0, "magnetic_order": "none"}, "notes_on_the_results": {"notes": ["In r²SCAN the gap is only 0.09 eV, under our limit of 0.1 eV, below which the response to a field may not be converged. So the spectrum's numbers are only as calculated, and none but the number of lines counts as a value.", "The second strongest line, at 119 cm⁻¹, is 94% as strong as the strongest, so a small error could make them change places.", "The Born charges, as means over directions and each element's atoms, are 1.02 for Na, 0.11 for Zn and −3.11 for Sn. A line's dipole needn't follow from the mean Born charges, since their principal values run from 0.31 to 1.94 for Na, from −1.32 to 2.44 for Zn and from −4.18 to −2.38 for Sn.", "The highest longitudinal wave lies at 244 cm⁻¹.", "The remaining notes are on the crystal's structure and ground state.", "In r²SCAN, a gap as narrow as this crystal's is often half the real one, or less."]}, "run_times": {"this_property": ["r²SCAN DFPT Γ-point phonons, permittivity and Born charges with their ground state (9 atoms, 160 k-points, further k-points of its own for the field's response): 74 s on 16 vCPUs (AMD EPYC)."]}}